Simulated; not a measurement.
{"formula": "In5I4Cl", "space_group": "I4", "property": "Bader charges", "method": {"name": "r²SCAN+rVV10, with Bader's analysis of the density", "program": "our DFT code", "known_error": "In our tests on over 100 crystals, our DFT code's and VASP's mean charges of an element differed by 0.01 e in the median, and by about 0.3 e at most, in perchlorates, where our DFT code's match a calculation with all the electrons."}, "notes": ["A Bader charge is not an oxidation state: in a salt it's usually smaller, and in an alloy it also counts how the atoms share the space.", "Our own script averages the atoms' charges, and gives any maximum of the density on a bond between two like atoms of a non-metal or metalloid to those atoms.", "The values leave out spin–orbit coupling.", "The remaining notes are on the crystal's structure and ground state.", "The gap of a halide in r²SCAN+rVV10 is typically 25 to 35% too narrow, by our tests."], "caution": "The crystal's structure or ground state is in some doubt; see the notes after the results.", "structure": {"cell": {"a": 10.359, "c": 6.808}, "sites": [["In", "2a", 0, 0, 0], ["In", "8c", 0.0899, 0.2624, 0.6005], ["I", "8c", 0.0758, 0.3108, 1.1169], ["Cl", "2a", 0, 0, 0.3978]], "relaxed_in": "r²SCAN+rVV10", "starting_structure": "a calculated one from the Alexandria database"}, "values": {"mean_charges_e": {"In": 0.64, "I": -0.61, "Cl": -0.76}, "mean_basin_volumes_Å3": {"In": 30.7, "I": 45.7, "Cl": 29.1}}, "ground_state": {"method": "r²SCAN+rVV10", "program": "our DFT code", "energy_above_hull_meV_per_atom": 53, "magnetic_order": "none"}, "notes_on_the_results": {"notes": ["The remaining notes are on the crystal's structure and ground state.", "The crystal's relaxation moved far from the starting structure."]}, "run_times": {"this_property": ["Our DFT code, r²SCAN+rVV10 single point with Bader charges (10 atoms, 108 k-points): 63 s on 4 vCPUs (Intel Xeon)."]}}